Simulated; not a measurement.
{"material": "PtSn₂ on CdZnTe₂(001)", "family": "metallic compounds on III–V and II–VI semiconductors", "design": {"semiconductor": "CdZnTe2", "face": "(001)", "contact": "PtSn2"}, "name": "PtSn₂ on CdZnTe₂(001)", "semiconductor": "CdZnTe2", "semiconductor_face": "(001)", "contact": "PtSn2", "contact_structure": "relaxed from COD 1539835", "contact_space_group": "Fm-3m", "spin": "none, so any magnetic order is left out", "terminating_element": null, "segregated_element": null, "method": "Periodic cells of alternating semiconductor and contact, each with two interfaces and its own orientation of the contact, which takes the strain. The learned potential PET-MAD chose each cell's endings and arrangement. Our DFT code then relaxed all but the semiconductor's middle in r²SCAN (PAW, 480 eV). A barrier joins r²SCAN's Fermi level to the bulk's HSE06 band edges through the electrostatic potential in that middle, with spin–orbit coupling in the valence edge. It and the interface energy are means of the cell's two interfaces. The interface energy is against the bulk semiconductor and the strained contact, whose strain energy is the learned potential's, at the chemical potentials given, which are in the middle of any range that is left free, and against the pure element for any added atoms. That with no reservoir has each cell at the potentials that favour it least, of those that the two crystals allow with the difference between the two mixed elements held as given. A relaxation has settled once its forces are under 0.12 eV/Å and the next step promises under 0.03 eV, or once they are under 0.35 eV/Å and two steps have gained under 0.03 eV.", "check_against_measurements": {"summary": "This method failed its comparison with measurements on such contacts. Against 47 published barriers of cleanly laid contacts on III–V crystals, nearly all pure metals and two on an antimony-covered face, it was 0.30 eV off (root mean square), and 0.19 eV too low on average. The difference between two contacts on one crystal was 0.22 eV off, which is worse than the 0.17 eV of predicting none, though the difference between two semiconductors under one metal did beat that. These compounds, the ordered alloys and interface energies are unchecked. So these values are this method's, and aren't known to be a real contact's.", "properties": {}}, "notes": ["with one cell, the barrier is that of the arrangement found, and another search could give a different one", "every interface is clean and at 0 K; the search lets the outer 3 to 4 Å of each crystal mix, which for a reactive metal can take up most or all of the contact, as that may be only 11 Å thick", "the search is short and can miss the lowest arrangement, and the barriers have no image lowering or band bending", "the k-mesh is shifted to leave out the zone's centre, so states at a band's very edge aren't sampled; a negative barrier means that the Fermi level lies in the band, and its size is rough", "VASP supplied the band edges' small steps from the k-mesh to the true extrema, and the spin–orbit shift", "the two mixed elements' chemical potentials differ as the energies of formation of CdTe and ZnTe do, or as nearly as the contact allows", "CdZnTe₂ is an ordered crystal, which stands for the alloy with equal parts", "a parent compound's calculated gap is 0.2 to 0.4 eV too narrow, so this crystal's is probably narrower than the real alloy's", "the comparison with measurements above has no II–VI crystal; in a separate one, electron barriers on ZnS, ZnTe and CdTe were nearly 0.4 eV too low"], "caution": "Some of these results are doubtful; see the notes after them.", "electron_barrier_eV": 0.67, "hole_barrier_eV": 0.81, "hse06_band_gap_eV": 1.48, "interface_energy_J_per_m2": 0.4, "interface_energy_with_no_reservoir_J_per_m2": 0.94, "values_are": "means over the cells", "cells_without_a_result": 0, "barrier_standard_error_eV": 0.14, "barrier_standard_error_is": "from the 0.14 eV by which such a contact's cells usually scatter", "chemical_potentials_against_the_elements_eV": {"Cd": -0.56, "Zn": -0.56, "Te": -0.56, "Pt": -0.78, "Sn": -0.39}, "cells": [{"contact_face": "(100)", "contact_strains_percent": [-2.5, -2.5], "area_angstrom2": 39.9, "formula": "Cd8Pt10Sn16Te18Zn8", "electron_barrier_eV": 0.67, "hole_barrier_eV": 0.81, "interface_energy_J_per_m2": 0.4, "k_mesh": [4, 4, 1], "largest_force_eV_per_angstrom": 0.028, "relaxation_settled": true, "thickest_mixed_layer_angstrom": 0.0, "contact_atoms": 26, "contact_atoms_over_3.6_angstrom_from_the_semiconductors": 18, "structure_from_the_learned_potential": {"lattice_angstrom": [[4.468, 4.468, 0.0], [-4.468, 4.468, 0.0], [2.216, 2.226, 41.878]], "species": ["Sn", "Sn", "Sn", "Sn", "Pt", "Pt", "Te", "Te", "Cd", "Cd", "Te", "Te", "Zn", "Zn", "Te", "Te", "Cd", "Cd", "Te", "Te", "Zn", "Zn", "Te", "Te", "Cd", "Cd", "Te", "Te", "Zn", "Zn", "Te", "Te", "Cd", "Cd", "Te", "Te", "Zn", "Zn", "Te", "Te", "Pt", "Pt", "Sn", "Sn", "Sn", "Sn", "Pt", "Pt", "Sn", "Sn", "Sn", "Sn", "Pt", "Pt", "Sn", "Sn", "Sn", "Sn", "Pt", "Pt"], "cartesian_positions_angstrom": [[2.238, 4.458, -16.028], [-2.229, 4.458, -16.028], [0.004, 6.695, -15.907], [0.004, 2.227, -15.907], [-4.463, 4.462, -14.442], [0.005, 4.462, -14.442], [-2.231, 4.477, -12.771], [2.237, 4.478, -12.772], [2.237, 2.247, -11.013], [-2.231, 2.246, -11.013], [0.001, 6.701, -9.308], [0.002, 2.233, -9.308], [0.001, -0.001, -7.832], [0.001, 4.466, -7.832], [2.234, 4.468, -6.376], [-2.234, 4.468, -6.376], [2.234, 2.234, -4.653], [2.234, 6.702, -4.653], [0.0, 6.702, -2.929], [0.0, 2.234, -2.929], [0.0, 0.0, -1.464], [0.0, 4.468, -1.464], [2.234, 4.468, 0.0], [-2.234, 4.468, 0.0], [2.234, 2.234, 1.724], [2.234, 6.702, 1.724], [0.0, 6.702, 3.447], [0.0, 2.234, 3.447], [0.0, 0.0, 4.912], [0.0, 4.468, 4.912], [2.234, 4.468, 6.376], [-2.234, 4.468, 6.376], [2.241, 2.234, 8.092], [2.241, 6.701, 8.093], [0.004, 6.695, 9.835], [0.005, 2.228, 9.835], [0.004, 8.929, 11.266], [0.008, 4.461, 11.266], [2.237, 4.459, 12.758], [-2.231, 4.46, 12.75], [2.222, 6.695, 14.428], [2.222, 2.224, 14.429], [-0.011, 6.693, 15.886], [-0.011, 2.225, 15.886], [-2.247, 4.458, 16.017], [2.222, 4.459, 16.015], [-0.012, 4.455, 17.613], [-0.012, 8.923, 17.613], [-0.013, 6.689, 19.243], [-0.013, 2.221, 19.243], [2.221, 4.456, 19.295], [-2.246, 4.456, 19.295], [2.222, 6.689, 20.932], [-2.246, 6.689, 20.932], [-2.248, 4.454, 22.617], [2.219, 4.454, 22.617], [-0.013, 2.221, 22.569], [-0.013, 6.688, 22.569], [-0.014, 4.452, 24.252], [-0.014, 8.919, 24.252]]}, "structure_relaxed_in_r2scan": {"lattice_angstrom": [[4.468, 4.468, 0.0], [-4.468, 4.468, 0.0], [2.216, 2.226, 41.823]], "species": ["Sn", "Sn", "Sn", "Sn", "Pt", "Pt", "Te", "Te", "Cd", "Cd", "Te", "Te", "Zn", "Zn", "Te", "Te", "Cd", "Cd", "Te", "Te", "Zn", "Zn", "Te", "Te", "Cd", "Cd", "Te", "Te", "Zn", "Zn", "Te", "Te", "Cd", "Cd", "Te", "Te", "Zn", "Zn", "Te", "Te", "Pt", "Pt", "Sn", "Sn", "Sn", "Sn", "Pt", "Pt", "Sn", "Sn", "Sn", "Sn", "Pt", "Pt", "Sn", "Sn", "Sn", "Sn", "Pt", "Pt"], "cartesian_positions_angstrom": [[2.238, 4.464, -16.032], [-2.23, 4.464, -16.032], [0.004, 6.698, -15.849], [0.004, 2.231, -15.848], [-4.464, 4.466, -14.443], [0.004, 4.466, -14.443], [-2.231, 4.469, -12.779], [2.237, 4.469, -12.779], [2.236, 2.236, -11.033], [-2.232, 2.236, -11.033], [0.002, 6.702, -9.299], [0.002, 2.234, -9.299], [0.0, -0.0, -7.839], [0.0, 4.467, -7.839], [2.234, 4.468, -6.376], [-2.234, 4.468, -6.376], [2.234, 2.234, -4.653], [2.234, 6.702, -4.653], [0.0, 6.702, -2.929], [0.0, 2.234, -2.929], [0.0, 0.0, -1.464], [0.0, 4.468, -1.464], [2.234, 4.468, 0.0], [-2.234, 4.468, 0.0], [2.234, 2.234, 1.724], [2.234, 6.702, 1.724], [0.0, 6.702, 3.447], [0.0, 2.234, 3.447], [0.0, 0.0, 4.912], [0.0, 4.468, 4.912], [2.234, 4.468, 6.376], [-2.234, 4.468, 6.376], [2.235, 2.234, 8.104], [2.235, 6.702, 8.104], [0.001, 6.697, 9.833], [0.001, 2.229, 9.833], [-0.001, 8.93, 11.292], [-0.002, 4.462, 11.292], [2.232, 4.462, 12.775], [-2.236, 4.462, 12.775], [2.226, 6.695, 14.445], [2.226, 2.228, 14.445], [-0.009, 6.694, 15.854], [-0.009, 2.226, 15.854], [-2.244, 4.461, 16.035], [2.224, 4.461, 16.036], [-0.011, 4.458, 17.645], [-0.01, 8.926, 17.645], [-0.013, 6.692, 19.24], [-0.013, 2.224, 19.24], [2.222, 4.458, 19.284], [-2.246, 4.458, 19.284], [2.221, 6.692, 20.912], [-2.247, 6.691, 20.912], [-2.248, 4.457, 22.588], [2.22, 4.457, 22.588], [-0.013, 2.224, 22.542], [-0.013, 6.691, 22.542], [-0.014, 4.457, 24.18], [-0.014, 8.925, 24.18]]}}], "notes_on_the_results": {"notes": ["in cell 1 the two interfaces together are rich in the semiconductor's anions, as the search could choose among a face's endings and add atoms; a real contact with fewer to draw on could have another barrier", "the search could add or remove atoms at the chemical potentials given, as if from a reservoir, and the interface energy includes what that gained; had the two crystals been their only source, with pure elements left over or the alloy's proportions shifted, the same cells would give 0.94 J/m², or less if those elements reacted in turn", "along (001) this ordered alloy is a stack of pure planes, and the search tried only three of each face's four endings, so which parent compound's layer meets the contact, and a surplus of up to a plane, may come from that limit or from only a slight preference"]}, "run_times": ["structure search with the learned potential PET-MAD (60 atoms): 433 s on 16 vCPUs (AMD EPYC).", "r²SCAN relaxation in our DFT code (60 atoms): 42 s on 16 vCPUs (AMD EPYC).", "r²SCAN single point in our DFT code (60 atoms): 300 s on 16 vCPUs (Intel Xeon)."]}